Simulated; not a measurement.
{"formula": "C12H10CrO3S", "space_group": "P2_1", "property": "effective masses", "method": {"name": "r²SCAN+rVV10 without spin–orbit coupling or phonons, as the bare bands' conductivity masses, averaged over each edge's carriers at 300 K", "program": "The DFT code and BoltzTraP2 26.3.1"}, "notes": ["A carrier's mass is the harmonic mean over directions.", "The distance to the next band is the least at one k-point, among the states within 0.1 eV of the edge.", "A density-of-states mass gives the effective density of states at 300 K, and can lie under the conductivity mass where a band isn't parabolic.", "Values are capped at 50 mₑ. A heavier mass is only rough, and the interpolation's noise can make it far too light.", "Coordinates of k are in the reciprocal axes of the conventional cell.", "The remaining notes are on the crystal's structure and ground state.", "In a crystal of molecules, the gap in r²SCAN+rVV10 was typically 35 to 45% narrower than by G₀W₀ in our tests."], "caution": "Some of these results are doubtful; see the notes after them.", "structure": {"cell": {"a": 6.447, "b": 8.739, "c": 10.038, "beta": 92.66}, "sites": [["Cr", "2a", 0.0385, -0.0014, 0.2395], ["H", "2a", 0.08, 0.2644, 0.5131], ["H", "2a", 0.1888, 0.3504, 0.0991], ["H", "2a", 0.2247, 0.967, 0.5201], ["H", "2a", 0.3033, 0.7516, 0.3669], ["H", "2a", 0.3586, 0.0703, 0.0421], ["H", "2a", 0.3748, 0.8038, 0.1303], ["H", "2a", 0.3452, 0.3143, 0.5076], ["H", "2a", 0.4109, 0.8896, 0.7256], ["H", "2a", 0.4204, 0.8434, 0.8967], ["H", "2a", 0.4874, 0.5239, 0.1569], ["C", "2a", 0.0965, 0.5791, 0.9062], ["C", "2a", 0.1094, 0.3232, 0.7922], ["C", "2a", 0.1638, 0.5785, 0.6617], ["C", "2a", 0.2074, 0.2808, 0.4467], ["C", "2a", 0.2527, 0.1411, 0.3671], ["C", "2a", 0.26, 0.9895, 0.4174], ["C", "2a", 0.2804, 0.3357, 0.1924], ["C", "2a", 0.2903, 0.1704, 0.2328], ["C", "2a", 0.3057, 0.8687, 0.3314], ["C", "2a", 0.3369, 0.0482, 0.1467], ["C", "2a", 0.3465, 0.8982, 0.1964], ["C", "2a", 0.4972, 0.4027, 0.1811], ["O", "2a", 0.1848, 0.6321, 0.9987], ["O", "2a", 0.2077, 0.2144, 0.8152], ["O", "2a", 0.2841, 0.6383, 0.5966], ["S", "2a", 0.1359, 0.428, 0.324]], "relaxed_in": "r²SCAN+rVV10", "starting_structure": "a measured one from the Crystallography Open Database"}, "values": {"electron_mass_mₑ": 9.7, "electron_masses_by_direction_mₑ": {"along a": 4.5, "along b": 12, "normal to the ab plane": "over 50"}, "electron_density_of_states_mass_mₑ": 9.4, "effective_density_of_conduction_states_at_300_K_per_cm3": 7.3e+20, "conduction_bottom_at": "zone-boundary point k = (0.5, 0, 0)", "distance_to_the_next_conduction_band_eV": 0.0, "hole_mass_mₑ": 24, "hole_masses_by_direction_mₑ": {"along b": 16, "at 4° from the normal to the ab plane": 18, "at 4° from a": "over 50"}, "hole_density_of_states_mass_mₑ": 15, "effective_density_of_valence_states_at_300_K_per_cm3": 1.4e+21, "valence_top_at": "Γ", "distance_to_the_next_valence_band_eV": 0.0}, "ground_state": {"method": "r²SCAN+rVV10", "program": "dft", "energy_above_hull_meV_per_atom": 277, "magnetic_order": "none"}, "notes_on_the_results": {"notes": ["Electrons, whose edge lies at the zone-boundary point k = (0.5, 0, 0): 4.54 mₑ along a, 12.5 along b and 110 normal to the ab plane, with a harmonic mean of 9.70. Their density-of-states mass, with all bands and valleys, is 9.44 mₑ. At the edge's own wavevector, the next band lies 0.09 eV higher. Among the states within 0.1 eV of the edge, that vertical distance falls to zero.", "Holes, whose edge lies at Γ: 16.0 mₑ along b, 17.6 at 4° from the normal to the ab plane and 120 at 4° from a, with a harmonic mean of 23.5. Their density-of-states mass, with all bands and valleys, is 14.6 mₑ. At the edge's own wavevector, the next band lies 0.12 eV lower. Among the states within 0.1 eV of the edge, that vertical distance falls to zero.", "HSE06 puts the conduction bottom at zone-boundary point k = (0.5, 0, −0.5), so the electrons' masses may differ from these."], "on_the_method": {"known_error": "We have no test on crystals of molecules or on bands as narrow as its electrons' and holes', whose masses depend strongly on the functional, and whose real carriers often hop as small polarons."}}, "run_times": {"this_property": ["r²SCAN+rVV10 single point with band energies, 6 runs (54 atoms, 24 k-points): from 14 s (bands at 2 k-points) to 3.4 min (bands at 320 k-points) on 16 vCPUs, summing to 8.2 min.", "BoltzTraP2, band interpolation and Boltzmann transport (54 atoms, 12 bands, 248 irreducible k-points): 6 s on 4 vCPUs (AMD EPYC).", "Together these used 2.2 vCPU-hours."]}}